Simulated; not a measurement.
{"formula": "FeCrN2", "space_group": "I-42d", "property": "magnetic ground state among collinear orders", "method": {"name": "r²SCAN", "program": "dft", "known_error": "On metals of V to Ni other than oxides and halides in our tests, it told rightly whether a magnet has a net moment or is an antiferromagnet in 82 of 96, made strong magnets' net moments 14% too large on average, and gave moments to 13 of 22 that have no magnetic order. Its competing phases and elements may have used any of our builds. Put on one zero, their energies agreed within 0.13 meV per atom in nine of ten, but about one magnetic run in fifty ended in another state."}, "notes": ["The moments are spins alone, and a site's is that within a sphere whose radius is about 0.4 of its atom's shortest bond.", "r²SCAN can give a metal moments that are too large, or that the real one lacks, and can choose the wrong order."], "caution": "Some of these results are doubtful; see the notes after them.", "structure": {"cell": {"a": 4.426, "c": 8.837}, "sites": [["Fe", "4a", 0, 0, 0], ["Cr", "4b", 0, 0, 0.5], ["N", "8d", 0.2719, 0.25, 0.125]], "relaxed_in": "r²SCAN", "starting_structure": "a calculated one from the Alexandria database"}, "values": {"magnetic_order": "ferrimagnetic", "kind_of_order_is_decided_in_this_method": true, "net_moment_μB_per_formula_unit": 2.0, "magnetisation_T": 0.54, "site_moments_μB": {"Fe": 3.26, "Cr": -1.61, "N": 0.2}, "spin_polarisation_at_fermi_level_percent": -100, "whole_band_gap_of_the_insulating_spin_eV": 0.86, "list_of_orders": [{"order": "the ground state's order (spins opposed in none of the Fe–Fe pairs at 3.13 Å, all of the Cr–Fe pairs at 3.13 Å and all at 4.42 Å)", "energy_meV_per_magnetic_atom": -292}, {"order": "spins opposed in half of the Fe–Fe pairs at 3.13 Å, half of the Cr–Fe pairs at 3.13 Å and all at 4.42 Å", "energy_meV_per_magnetic_atom": -117}, {"order": "spins opposed in all of the Fe–Fe pairs at 3.13 Å, half of the Cr–Fe pairs at 3.13 Å and all at 4.42 Å", "energy_meV_per_magnetic_atom": -101}, {"order": "parallel spins", "energy_meV_per_magnetic_atom": 0}]}, "ground_state": {"method": "r²SCAN", "program": "dft", "energy_above_hull_meV_per_atom": 71}, "notes_on_the_results": {"notes": ["By their coarse meshes of k-points, the list's energies can be several meV off.", "The polarisation is averaged over about 0.1 eV, and is negative since it favours the minority spin.", "Spins are opposed in all of the Cr–Fe pairs at 3.13 Å and in all at 4.42 Å.", "This is the lowest state found from 27 collinear starts. The list's distances and energies, per Fe or Cr atom, are from rougher runs with fewer k-points, on one structure close to the final one. With the two compared states relaxed and with the full k-points, this state lies 267 meV per Fe or Cr atom below parallel spins. The list leaves out further states, from −82 up.", "It is a half-metal, with its gap in the majority spin."]}}